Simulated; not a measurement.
{"formula": "Sc4Mg3Ni", "space_group": "P4/mmm", "property": "surface energy and work function", "of": {"face": "(0 0 1)", "terminations": ["Mg, with Sc at 2.21 Å, Mg at 4.46 Å and Sc at 6.71 Å beneath it as cut", "Sc, with Ni at 1.50 Å beneath it as cut"]}, "method": {"name": "r²SCAN on a slab", "program": "dft", "known_error": "In our r²SCAN tests, work functions were 0.2 eV too low on average and up to 0.7 (37 faces of 16 crystals), and five elements' mean surface energies within 21% of measurement; compounds' are untested."}, "notes": ["The surface stress is rough: in our test on one face of a metal, it went from 0.8 to 1.9 N/m with the mesh and the thickness.", "The cut breaks 38.6 Sc–Mg (3.24 Å) bonds per nm², for the two new faces together.", "The slab's two sides differ, so its energy and stress are their means, and any pair of numbers is in the order of the terminations.", "The slab is bare and stoichiometric. A learned potential (PET-OMat) chose its cut and starting positions, from which r²SCAN relaxed it, with its middle held. A reconstruction may have been missed, and no other thickness was tried."], "values": {"mean_surface_energy_J_per_m2": 0.97, "work_function_eV": [3.13, 3.54], "mean_tensile_surface_stress_averaged_over_directions_N_per_m": 0.5, "outer_atoms_move_out_from_slab_middle_A": [{"Mg": -0.08}, {"Sc": -0.05}]}, "structure": {"cell": {"a": 3.221, "c": 16.542}, "sites": [["Sc", "2g", 0, 0, 0.1359], ["Sc", "2g", 0, 0, 0.4095], ["Mg", "1c", 0.5, 0.5, 0], ["Mg", "2h", 0.5, 0.5, 0.2698], ["Ni", "1d", 0.5, 0.5, 0.5]], "relaxed_in": "r²SCAN", "starting_structure": "a calculated one from the Alexandria database", "slab": {"atoms": 8, "thickness_A": 16.5, "surface_cell": {"a": 3.22, "b": 3.22, "gamma": 90.0}}}, "ground_state": {"method": "r²SCAN", "program": "dft", "energy_above_hull_meV_per_atom": 23, "magnetic_order": "none"}, "run_times": {"this_property": ["The learned potential PET-OMat, first guess at the structure, which DFT may not use (8 atoms): 8 s on 4 vCPUs (AMD EPYC).", "The learned potential PET-OMat, screening and relaxations of candidate slabs, 3 runs (at most 112 atoms): from 57 s (1 face) to 6.3 min (15 faces) on 16 vCPUs, summing to 8.4 min.", "r²SCAN relaxation in a fixed cell (8 atoms, 144 k-points, cell with vacuum, 4 steps): 51 s on 4 vCPUs (Intel Xeon).", "r²SCAN relaxation in a fixed cell, 4 runs (cell with vacuum): from 1.8 min (32 atoms, 36 k-points, 4 steps) to 9.4 min (64 atoms, 24 k-points, 6 steps) on 16 vCPUs (Intel Xeon), summing to 17 min.", "r²SCAN single point, 4 runs (8 atoms): from 46 s (1,156 k-points) to 1.8 min (1,428 k-points) on 4 vCPUs (Intel Xeon), summing to 5.0 min.", "r²SCAN single point, 5 runs: from 62 s (16 atoms, 714 k-points) to 3.6 min (64 atoms, 34 k-points, cell with vacuum) on 16 vCPUs (Intel Xeon), summing to 11 min.", "Together these used 10 vCPU-hours.", "These runs were for 5 cuts of its faces together."]}}